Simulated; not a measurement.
{"formula": "Cu3PS4", "space_group": "I-42m", "property": "band gap", "method": {"name": "HSE06, without phonons or spin–orbit coupling, but for the values that name the coupling", "program": "dft", "known_error": "In our tests on 80 compounds of Cu or Ag, HSE06 missed the measured gap by 0.35 eV on average, and was usually too narrow."}, "notes": ["Coordinates of k are in the reciprocal axes of the conventional cell."], "structure": {"cell": {"a": 5.188, "c": 10.201}, "sites": [["Cu", "2a", 0, 0, 0], ["Cu", "4d", 0, 0.5, 0.25], ["P", "2b", 0, 0, 0.5], ["S", "8i", 0.232, 0.232, 0.3805]], "relaxed_in": "r²SCAN", "starting_structure": "a calculated one from the Open Quantum Materials Database"}, "values": {"band_gap_eV": 2.13, "gap_type": "indirect", "valence_top_at": "Γ", "conduction_bottom_at": "zone-boundary point k = (0.5, 0.5, 0)", "least_direct_gap_eV": 2.27, "least_direct_gap_at": "zone-boundary point k = (0.5, 0.5, 0)", "band_gap_with_spin_orbit_eV": 2.1}, "ground_state": {"method": "r²SCAN", "program": "dft", "energy_above_hull_meV_per_atom": 6, "band_gap_eV": 1.26, "magnetic_order": "none"}, "notes_on_the_results": {"notes": ["The gap with spin–orbit coupling is HSE06's, less the 0.03 eV that the coupling takes from the gap in r²SCAN on this structure.", "The remaining notes are on the crystal's structure and ground state.", "The crystal lies 6 meV per atom above another structure of this formula, a measured one (COD 8104123) in space group Pmn2_1."]}, "run_times": {"this_property": ["HSE06 single point with band energies (8 atoms, 147 k-points, bands at 3 k-points): 36 s on 16 vCPUs (AMD EPYC).", "r²SCAN+SOC single point with band energies (8 atoms, 75 k-points, with a search for the band edges over many further k-points): 11 s on 16 vCPUs (AMD EPYC).", "Together these used 13 vCPU-minutes.", "Of these, the runs added for a study of the band edges with spin–orbit coupling (methods run: r²SCAN+SOC) used 2.9 vCPU-minutes.", "A calculation may also rest on runs that weren't added for it."]}}